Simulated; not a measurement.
{"formula": "TlDyTe2", "space_group": "R-3m", "property": "refractive index and optical absorption", "method": {"name": "r²SCAN+rVV10 by independent particles, moved to HSE06's gap, without excitons, local fields, phonons or spin–orbit coupling", "program": "our DFT code"}, "notes": ["If p, d or f levels of Tl and Te form a band edge, spin–orbit coupling mixes them, which can brighten a weak or forbidden transition, though not one that parity forbids. The 4f electrons of Dy are held in the core, so every transition from or to them is missing, and the real crystal can absorb light below these onsets.", "The onsets share the error of HSE06's gap. In our tests on six semiconductors with 4f electrons in the core, HSE06's gap was narrower than the measured one, mostly an edge of absorption, by 0.35 eV on average and by up to 0.6.", "Coordinates of k are in the reciprocal axes of the conventional cell.", "The remaining notes are on the crystal's structure and ground state.", "Dy is calculated as trivalent, with its 4f electrons held in the core, so their moment and levels are left out. Its PAW file is pslibrary's, regenerated with an added f projector that was set by agreement with VASP.", "Without spin–orbit coupling, a narrow gap in r²SCAN+rVV10 of a compound of Sb, Te, Hg or Tl can be too wide as well as too narrow.", "With spin–orbit coupling a gap in r²SCAN+rVV10 is usually too narrow, so it needn't be nearer the real one than the gap without.", "The ground state's values with spin–orbit coupling are our DFT code's without it, plus the changes that VASP finds in r²SCAN, since our DFT code can't add it with our PAW files that hold 4f electrons in the core."], "caution": "Some of these results are doubtful; see the notes after them.", "structure": {"cell": {"a": 4.399, "c": 24.271}, "sites": [["Tl", "3a", 0, 0, 0], ["Dy", "3b", 0, 0, 0.5], ["Te", "6c", 0, 0, 0.2384]], "relaxed_in": "r²SCAN+rVV10", "starting_structure": "a calculated one from the Materials Project"}, "values": {"refractive_index_at_long_wavelengths": 2.98, "electronic_permittivity": 8.87, "refractive_index_at_589_nm": 3.42, "refractive_index_at_589_nm_by_polarisation": {"across c": 3.39, "along c": 3.46}, "birefringence_at_long_wavelengths": 0.073, "birefringence_at_589_nm": 0.072, "abbe_number": null, "onset_of_direct_absorption_at_1_per_μm_eV": 2.45, "onset_above_band_gap_eV": 1.5, "onset_of_direct_absorption_at_10_per_μm_eV": 2.95, "direct_absorption_at_589_nm_per_μm": 0.018, "efficiency_of_an_ideal_solar_cell_0.5_μm_thick_by_direct_absorption_percent": 4.2}, "ground_state": {"method": "r²SCAN+rVV10", "program": "our DFT code", "energy_above_hull_meV_per_atom": 0, "magnetic_order_without_4f_moments": "none"}, "notes_on_the_results": {"notes": ["Every transition is moved up by 0.33 eV, which makes the least direct gap 1.93 eV, as in HSE06. The band gap in HSE06 is 0.95 eV, and without phonons nothing is absorbed between the two.", "The transition across r²SCAN+rVV10's least direct gap, at the zone-boundary point k = (0, 0, 1.5), is forbidden or nearly so: its Kane energy 2|p|²/m is under 0.01 eV. The first transition at that point whose mean Kane energy is 1 eV or more lies 1.01 eV higher.", "Direct absorption that is under 1 per μm, but can still matter in a thick piece, begins at the least direct gap of 1.93 eV.", "The polarisations' onsets lie close together: their spread, from where one reaches 1 per μm to where all do, is 0.03 eV.", "Up to 9 eV, the mean ε₂, smoothed, has peaks of 15 at 3.3 eV, 20 at 4.3 eV and 3.3 at 7.7 eV.", "Light of 589 nm lies above the direct gap, so the index there is the real part of a complex one, which we haven't tested and which can change fast with the wavelength. The mean index rises by 0.5555 from 656 to 486 nm, for an Abbe number of 4.4, which doesn't count, since the crystal absorbs at or near those wavelengths.", "Sunlight (AM1.5G) offers 50.9 mA/cm² above the band gap of 0.95 eV, of which a film 500 nm thick on a mirror, with no reflection at its front, absorbs 7.5 by direct transitions. With only the radiative loss of a perfect absorber with that gap, a film's efficiency would be 4.2%. With so indirect a gap a real film also absorbs with a phonon's help, as silicon does, and could be far more efficient.", "Spin–orbit coupling, which is left out, narrows the least direct gap by an estimated 0.20 eV, and may move the onsets by as much. The absorption at 589 nm could then be much stronger.", "The remaining notes are on the crystal's structure and ground state.", "The ground state's band edges weren't searched for again with spin–orbit coupling, so its gap with that may be too wide."], "on_the_method": {"known_error": "We have no test with 4f electrons held in the core, and in our tests on 54 other crystals with direct gaps over 1.2 eV, it missed the refractive index measured below the gap by 3% on average."}}, "run_times": {"this_property": ["Our DFT code, HSE06 single point with band energies (4 atoms, 108 k-points, bands at 3 k-points): 37 s on 16 vCPUs (AMD EPYC).", "Our DFT code, r²SCAN+rVV10 single point with independent-particle optics, 2 runs (4 atoms, 256 k-points): 8 s (1 k-point for the optics, 14 empty bands) and 2.4 min (29 empty bands) on 4 vCPUs (AMD EPYC).", "Together these used 20 vCPU-minutes."]}}